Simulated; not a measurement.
{"capacitor": "A film of wurtzite AlN (0001), 8 cation planes thick, at the polar bulk's lattice, between Pd(111) electrodes", "model": "It's a periodic stack at 0 K, which starts as one domain with abrupt, coherent interfaces, though the search may move their outermost anions. One slab of the electrode joins the film's top to the next image's bottom, which shorts the capacitor. The cell's area is 25.0 Å², each plane has 3 of the film's cations, and the electrodes are strained onto it. Unless a change is named, the film starts stoichiometric, in whole bilayers. Polarisation is counted from the flat, layered form's, so it points to the metal-polar face.", "method": "Plane-wave PAW DFT in VASP 6.6.1 at 520 eV, with 6 irreducible k-points, Gaussian smearing of 0.15 eV and no spin. For each face the learned potential PET-MAD proposed structures, from a basin-hopping search of the registry and the outermost atoms' places, at one orientation of the electrode. Where it found several low ones, they were ranked by three DFT steps each, in a film of 6 cation planes whose middle was held as in the bulk. The whole stack's atoms and its third cell vector were then relaxed in r²SCAN+rVV10, with PET-MAD proposing the steps. Every other method is a single point on that structure. A barrier is the distance from the Fermi level to the film's band edge, extrapolated to its outermost cations along the straight line of the electrostatic potential at its middle's atoms, whose slope is the field. In a polar (001) fluorite that line is fitted with a tail from each face, which falls to 31% a plane, so its field is the one that the middle would have without the faces' distortions. r²SCAN+rVV10's edges are those of a crystal that repeats the film's middle, on a Γ-centred mesh and without spin–orbit coupling. Each other method's edges are those, moved by its difference from r²SCAN+rVV10 in the bulk. r²SCAN+rVV10, PBEsol, LDA and RPBE, whose gaps are too small, are each self-consistent in the whole stack, as is TASK, whose gap is wider. The values with HSE06's edges keep r²SCAN+rVV10's potential and Fermi level in the stack. The polarisation is the Berry phase of the crystal that repeats the middle, and the displacement field adds the electrons' response to the film's field, by PBEsol's optical permittivity. A layer's offset is null where it lacks a fifth or more of the bulk's anions. A contact is a pair within 1.2 times the sum of its covalent radii, and isn't a bond where anions lie between two metals.", "known_errors": "These ideal interfaces miss our marks against measured ones, which are rough, oxidised and full of defects. Our 52 barriers with HSE06's edges are a mean of 0.6 eV (28%) off, counting three that we couldn't calculate as wholly wrong, and their changes between electrodes 0.47 eV (94%), with 71% of signs right. In GaN the Fermi level always came out too near the valence band, by up to 1.2 eV. In our own tests, HSE06 in the whole stack differed from its edges alone by a mean of 0.15 eV, and by up to 0.7 (25%). An electrode twice as thick moved two stacks' barriers by up to 0.07 eV (3%), and Quantum ESPRESSO matched VASP's PBEsol barriers to a mean of 0.01 eV (under 1%). The barriers' changes on switching also miss our mark. Eight are a mean of 0.7 eV (130%) from measured ones, which is worse than guessing no change. SrRuO₃'s screening length on BaTiO₃ is 2.1 and 3.4 times two measured ones. An electrode twice as thick moved two stacks' changes by 0.05 eV (14 and 10%). Faces of nearly the same energy can have very different barriers, and the search can miss a lower one. Between HfO₂, Hf₀.₅Zr₀.₅O₂ and ZrO₂ on one electrode, beyond the usual shift between those films, 30% of the barriers differed by over 0.25 eV (14% of their mean), and the worst by 2.5 eV, which can reverse the change on switching. So such a difference may come from the face that was found, and not from the film or electrode.", "numerical_checks": "The relaxation took 4 DFT points, and left a largest force of 0.013 eV/Å. A single point with spin ended with moments of up to 0.35 µB, on Pd, and an energy 0.062 eV a cell lower. A finer k-mesh moves PBEsol's barriers by up to 0.023 eV (0.6% of its gap), and the voltage across the film from -0.357 to -0.345 V (by 3%). Spin moves r²SCAN+rVV10's barriers by up to 0.009 eV (0.2% of its gap), and the voltage across the film from -0.372 to -0.381 V (by 3%).", "the_film's_bulk": {"lattice": "stress-free", "atoms_in_its_cell": 4, "that_cell's_r²SCAN+rVV10_edges_A": [3.101, 3.101, 4.968], "angles_deg": [90.0, 90.0, 120.0], "gaps_eV": {"r²SCAN+rVV10": 4.93, "PBEsol": 4.22, "LDA": 4.32, "RPBE": 4.34, "TASK": 6.01, "HSE06": 5.67}, "the_polar_phase's_r²SCAN+rVV10_polarisation_across_the_film_uC_per_cm2": 135.2, "its_PBEsol_optical_permittivity": 4.7}, "the_electrodes": {"crystal": "fcc Pd", "face": "Pd(111)", "r²SCAN+rVV10_bulk_a_b_c_A": [3.899, 3.899, 3.899], "principal_strains_to_fit_the_film_percent": [-2.6, -2.6], "atomic_planes": 5, "atoms_in_its_first_plane": {"Pd": 4}}, "on_switching": {"about": "The downward state is the upward one inverted. Each polarity has its own lowest interfaces, so these include any change in their bonding or registry, which a real electrode may not follow. The effective screening length is ε₀ times the barrier's change over the displacement field's, and is negative where that bonding outweighs the imperfect screening.", "either_electrode": {"electron_barrier_with_the_polarisation_pointing_away_less_towards_it_eV": {"r²SCAN+rVV10": 0.37, "PBEsol": 0.36, "LDA": 0.38, "RPBE": 0.36, "TASK": 0.43, "the_methods_agree_in_sign": "yes", "PBEsol_on_a_finer_k-mesh": 0.35, "r²SCAN+rVV10_with_spin": 0.38}, "r²SCAN+rVV10_effective_screening_length_A": 0.012}}, "polarised_upwards": {"outcome": "It stays polar, with 99% of the bulk's polarisation across its middle.", "between_the_outermost_cation_planes_A": 17.43, "barriers_at_the_bottom_and_top_eV": {"HSE06's edges on r²SCAN+rVV10's line-up": {"for_electrons": [3.7, 3.33], "for_holes": [1.96, 2.33]}, "r²SCAN+rVV10": {"for_electrons": [3.61, 3.23], "for_holes": [1.31, 1.68]}, "PBEsol": {"for_electrons": [3.09, 2.73], "for_holes": [1.12, 1.48]}, "LDA": {"for_electrons": [3.21, 2.83], "for_holes": [1.1, 1.48]}, "RPBE": {"for_electrons": [3.16, 2.8], "for_holes": [1.17, 1.53]}, "TASK": {"for_electrons": [4.53, 4.1], "for_holes": [1.47, 1.9]}, "PBEsol_on_a_finer_k-mesh": {"for_electrons": [3.1, 2.76], "for_holes": [1.11, 1.45]}, "r²SCAN+rVV10_with_spin": {"for_electrons": [3.61, 3.23], "for_holes": [1.3, 1.68]}}, "upward_field_in_the_film_MV_per_cm": {"r²SCAN+rVV10": -2.1, "PBEsol": -2.0, "LDA": -2.2, "RPBE": -2.1, "TASK": -2.5}, "r²SCAN+rVV10_in_the_middle": {"upward_polarisation_of_its_structure_at_no_field_uC_per_cm2": 134.2, "upward_displacement_field_uC_per_cm2": 133.3, "strain_across_the_film_percent": -0.1}, "r²SCAN+rVV10_cation_planes_from_the_bottom": {"height_A": [0.0, 2.49, 4.97, 7.45, 9.94, 12.42, 14.9, 17.43], "cations'_offset_above_their_layer's_anions_A": [0.52, 0.58, 0.58, 0.58, 0.58, 0.58, 0.58, 0.63], "that_offset_in_the_bulk_A": [0.59, 0.59, 0.59, 0.59, 0.59, 0.59, 0.59, 0.59], "states_at_the_Fermi_level_per_eV_and_cation": [0.0066, 0.0019, 0.00023, 3e-05, 7.8e-05, 0.00062, 0.0052, 0.01], "cations'_mean_Bader_charge_e": [2.39, 2.4, 2.4, 2.4, 2.4, 2.4, 2.4, 2.32]}, "r²SCAN+rVV10_interfaces": {"bottom": {"outermost_cations_to_the_electrode's_first_plane_A": 2.58, "that_plane's_buckling_A": 0.26, "outermost_non-metals'_heights_beyond_those_cations_A": {"N": [0.51, 0.52, 0.52]}, "contacts_from_the_film_to_the_electrode": [{"pair": "N–Pd", "per_nm2": 12.0, "shortest_and_mean_A": [2.13, 2.14]}, {"pair": "Al–Pd", "per_nm2": 28.0, "shortest_and_mean_A": [2.71, 2.95]}], "Bader_charge_of_the_electrode's_nearer_half_e_per_nm2": 1.6, "outermost_non-metals'_mean_Bader_charges_e": {"N": -1.98}, "search": "PET-MAD relaxed 192 structures, and DFT tried 2. In J/m² over the chosen one they had 0.00, 0.01 in r²SCAN+rVV10, roughly, and 0.00, 0.01 on PET-MAD."}, "top": {"outermost_cations_to_the_electrode's_first_plane_A": 2.29, "that_plane's_buckling_A": 0.12, "outermost_non-metals'_heights_beyond_those_cations_A": {"N": [-0.63, -0.63, -0.62]}, "contacts_from_the_film_to_the_electrode": [{"pair": "Al–Pd", "per_nm2": 28.0, "shortest_and_mean_A": [2.43, 2.68]}], "Bader_charge_of_the_electrode's_nearer_half_e_per_nm2": -6.36, "outermost_non-metals'_mean_Bader_charges_e": {"N": -2.35}, "search": "PET-MAD relaxed 192 structures, and DFT tried 3. In J/m² over the chosen one they had 0.01, 0.00, 0.01 in r²SCAN+rVV10, roughly, and -0.00, 0.00, 0.02 on PET-MAD."}}, "r²SCAN+rVV10_structure": {"formula": "N24Al24Pd20", "cell_A": [[0.0, 5.371, 0.0], [-4.651, 2.685, 0.0], [-0.86, -0.477, 31.592]], "atoms_x_y_z_A": "Pd -2.33 1.35 -4.93; Pd -2.29 4.06 -4.92; Pd -4.61 5.36 -4.91; Pd -4.62 2.70 -4.87; Pd -1.56 2.68 -2.77; Pd -1.57 5.47 -2.52; Pd -3.98 6.67 -2.51; Pd -3.80 3.98 -2.51; N -1.58 6.23 -0.52; N 0.00 3.60 -0.52; N -3.16 3.60 -0.51; Al -1.58 2.68 -0.06; Al -0.03 5.37 0.03; Al -3.13 5.37 0.03; N -1.58 2.68 1.87; N -0.03 5.37 1.93; N -3.13 5.37 1.93; Al -1.58 6.27 2.49; Al -3.13 3.58 2.49; Al -0.04 3.58 2.49; N -1.58 6.27 4.39; N -3.13 3.58 4.39; N -0.04 3.58 4.39; Al -0.03 5.37 4.97; Al -3.14 5.37 4.97; Al -1.59 2.69 4.98; N -0.04 5.37 6.87; N -3.14 5.37 6.87; N -1.59 2.69 6.88; Al -1.59 6.27 7.45; Al -3.14 3.58 7.45; Al -0.04 3.58 7.45; N -1.59 6.27 9.35; N -3.14 3.58 9.35; N -0.04 3.58 9.35; Al -1.59 2.69 9.93; Al -0.04 5.37 9.94; Al -3.14 5.37 9.94; N -0.04 5.37 11.83; N -1.59 2.68 11.83; N -3.14 5.37 11.83; Al -1.59 6.26 12.41; Al -0.04 3.58 12.41; Al -3.14 3.58 12.42; N -1.59 6.26 14.31; N -0.04 3.58 14.31; N -3.14 3.58 14.32; Al -0.04 5.36 14.90; Al -1.58 2.68 14.90; Al -3.14 5.37 14.90; N -0.04 5.36 16.80; N -1.58 2.68 16.80; N -3.14 5.37 16.80; Al -3.14 3.58 17.38; Al -1.58 6.26 17.45; Al -0.03 3.57 17.46; Pd -0.75 4.89 19.69; Pd -0.73 2.21 19.69; Pd -3.07 6.25 19.70; Pd -3.07 3.56 19.81; Pd -4.65 6.25 22.04; Pd 0.00 0.88 22.07; Pd -2.32 4.91 22.08; Pd -2.32 2.21 22.08; Pd -3.91 7.60 24.37; Pd -3.91 4.91 24.38; Pd -1.58 3.56 24.38; Pd -1.58 6.25 24.40"}}, "run_times": ["r²SCAN+rVV10 relaxation of the film's bulk crystal in VASP (4 atoms): 126 s on 32 vCPUs (AMD EPYC).", "r²SCAN+rVV10, PBEsol, LDA, RPBE, TASK band edges of the film's bulk crystal in VASP (4 atoms): 22 s on 32 vCPUs (AMD EPYC).", "HSE06 band edges of the film's bulk crystal in VASP (4 atoms): 49 s on 32 vCPUs (AMD EPYC).", "r²SCAN+rVV10 Berry phases and PBEsol optical permittivity of the film's bulk crystal in VASP (4 atoms): 206 s on 32 vCPUs (Intel Xeon).", "r²SCAN+rVV10 relaxation of an electrode's bulk crystal in VASP (4 atoms): 240 s on 16 vCPUs (AMD EPYC).", "search for an interface's structure with the learned potential PET-MAD, 2 runs (44 atoms): 213 to 258 s each on 32 vCPUs (AMD EPYC, Intel Xeon).", "first relaxation of a capacitor with the learned potential PET-MAD, 5 runs (56 to 68 atoms): 10 to 21 s each on 8 vCPUs (AMD EPYC).", "r²SCAN+rVV10 relaxation of a capacitor in VASP, with steps from PET-MAD, 5 runs (56 to 68 atoms): 381 to 745 s each on 32 vCPUs (AMD EPYC, Intel Xeon).", "r²SCAN+rVV10 single point of a capacitor in VASP, with Bader charges by critic2 (68 atoms): 249 s on 32 vCPUs (AMD EPYC).", "PBEsol, LDA, RPBE single points of a capacitor in VASP (68 atoms): 291 s on 32 vCPUs (AMD EPYC).", "PBEsol single point of a capacitor in VASP (68 atoms): 258 s on 32 vCPUs (AMD EPYC).", "r²SCAN+rVV10 single point of a capacitor with spin in VASP (68 atoms): 590 s on 32 vCPUs (AMD EPYC).", "TASK single point of a capacitor in VASP (68 atoms): 347 s on 32 vCPUs (AMD EPYC).", "r²SCAN+rVV10 band edges and Berry phase of a crystal that repeats the film's middle in VASP (4 atoms): 36 s on 32 vCPUs (Intel Xeon)."]}